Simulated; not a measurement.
{"formula": "Pb2TeO5", "space_group": "C2/c", "property": "band gap", "method": {"name": "HSE06, without phonons or spin–orbit coupling, but for the values that name the coupling", "program": "dft", "known_error": "In our tests on 150 semiconductors to which it gave 1 to 4 eV, HSE06 missed the measured gap by 0.3 eV on average, and was up to about 1 eV too narrow in ionic ones."}, "notes": ["HSE06's band edges were sought on its k-mesh, at points where the ground state's bands lie at or near their edges, and where its own levels pointed to a narrower gap. So a place that symmetry doesn't fix is usually taken from those bands, and is only rough.", "The change that spin–orbit coupling makes to the gap is from HSE06 made self-consistent with it.", "In our tests on 16 gaps under 4 eV, HSE06 with the coupling was 0.2 eV narrower than measured on average, and it can be 1 eV narrower in an ionic crystal.", "Coordinates of k are in the reciprocal axes of the conventional cell."], "structure": {"cell": {"a": 13.126, "b": 5.762, "c": 7.564, "beta": 123.87}, "sites": [["Pb", "8f", 0.1587, 0.4906, 0.0026], ["Te", "4a", 0, 0, 0], ["O", "4e", 0, 0.1247, 0.25], ["O", "8f", 0.0553, 0.2978, 0.6282], ["O", "8f", 0.165, 0.1102, 0.1303]], "relaxed_in": "r²SCAN", "starting_structure": "a measured one from the Crystallography Open Database"}, "values": {"band_gap_eV": 3.37, "gap_type": "indirect", "valence_top_at": "near k = (0.23, 0, 0.41)", "conduction_bottom_at": "near k = (1, 0.32, 0)", "least_direct_gap_eV": 3.66, "least_direct_gap_at": "near k = (0.96, 0.29, 0.01)", "band_gap_with_spin_orbit_eV": 3.23, "least_direct_gap_with_spin_orbit_eV": 3.51}, "ground_state": {"method": "r²SCAN", "program": "dft", "energy_above_hull_meV_per_atom": 0, "band_gap_eV": 2.7, "band_gap_with_spin_orbit_eV": 2.57, "magnetic_order": "none"}, "notes_on_the_results": {"notes": ["The remaining notes are on the crystal's structure and ground state.", "The crystal's relaxation began in space group Cc with 16 atoms in the primitive cell, and ended within 0.03 Å of the higher symmetry of space group C2/c."]}, "run_times": {"this_property": ["HSE06 single point with band energies, 2 runs (16 atoms): 51 s (3×3×3 k-mesh, bands at 3 k-points) and 3.3 min (45 k-points, bands at 5 k-points) on 16 vCPUs (Intel Xeon).", "HSE06+SOC single point with band energies (16 atoms, 3×3×3 k-mesh, bands at 3 k-points): 5.3 min on 32 vCPUs (AMD EPYC).", "Together these used 3.9 vCPU-hours."]}}